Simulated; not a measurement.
{"formula": "Ca9Fe2N8", "space_group": "C2/m", "property": "orbital make-up of the electronic states", "method": {"name": "r²SCAN, with Löwdin's projections of the states", "program": "our DFT code", "known_error": "In our tests on 61 crystals, our DFT code and VASP agreed within 0.05 eV on a centre and 1 point on a share nine times in ten, but another choice of orbitals often changes a share by 10 to 60% of itself, and typically moves a centre by 0.1 eV, or by 0.3 for an early metal's d and 0.7 for a metal's p."}, "notes": ["Our DFT code projects the states on free atoms' orbitals, made orthogonal by Löwdin's method, and our own script averages over energy, so counts and shares are approximate.", "A shell's centre is the mean energy of the middle 80% of its filled states, over all its element's atoms, and its marks are the means around their 10% and 90% points. Its count includes its share of the bonds, so a formally empty shell has one too.", "What a shell has below the lowest energy that is counted, as in the 2s bands of N, O and F, is left out, so its count can be short.", "Energies are from the valence-band top, and states are counted down to −12 eV. A shell may have gaps between its marks, so its centre is a mean and needn't be a level. Weight in a distant band can pull a mark far out, and the centre too.", "The shares of the highest filled and the lowest empty state are means over any states that are degenerate with them. Those within 0.3 eV can differ, since a flatter band nearby can outweigh that state.", "The rest of the states lies in shells that aren't named, such as most elements' outer s, or in no orbital, as between the atoms. Most metals' empty p shells aren't projected on, so their neighbours' counts and shares take in part of that weight.", "The empty d shell of Ca is projected on for the shares, and not for the counts.", "The d shell of Ca is wide enough to take in part of the neighbours' states, so its weight in the filled states can be too high.", "The remaining notes are on the crystal's structure and ground state.", "r²SCAN can choose the wrong magnetic order, or give one to a crystal that really has none."], "caution": "The crystal's structure or ground state is in some doubt; see the notes after the results.", "structure": {"cell": {"a": 18.513, "b": 4.891, "c": 7.732, "beta": 111.42}, "sites": [["Ca", "2a", 0, 0, 0], ["Ca", "4i", 0.0866, 0, 0.485], ["Ca", "4i", 0.1732, 0, 0.9527], ["Ca", "4i", 0.3057, 0, 0.6795], ["Ca", "4i", 0.4616, 0, 0.2634], ["Fe", "4i", 0.308, 0, 0.3002], ["N", "4i", 0.0374, 0, 0.7467], ["N", "4i", 0.217, 0, 0.3151], ["N", "4i", 0.3177, 0, 0.0889], ["N", "4i", 0.3915, 0, 0.4983]], "relaxed_in": "r²SCAN", "starting_structure": "a calculated one from the Materials Project"}, "values": {"filled_shells": {"Fe 3d": {"electrons_per_atom": 6.2, "centre_eV": -3.96, "lower_mark_eV": -5.7, "upper_mark_eV": -1.4}, "N 2p": {"electrons_per_atom": 4.6, "centre_eV": -3.08, "lower_mark_eV": -5.1, "upper_mark_eV": -1.4}}, "shares_within_0.3_eV_of_the_valence_band_top_percent": {"Ca 3d": 41, "N 2p": 20, "Fe 3d": 11, "the rest": 28}, "shares_within_0.3_eV_of_the_conduction_band_bottom_percent": {"N 2p": 31, "Ca 3d": 31, "Fe 3d": 26, "the rest": 12}, "shares_of_the_highest_filled_state_percent": {"Ca 3d": 40, "N 2p": 19, "Fe 3d": 13, "the rest": 27}, "shares_of_the_lowest_empty_state_percent": {"N 2p": 32, "Ca 3d": 30, "Fe 3d": 28, "the rest": 10}}, "ground_state": {"method": "r²SCAN", "program": "our DFT code", "energy_above_hull_meV_per_atom": 61, "magnetic_order": "antiferromagnetic"}, "notes_on_the_results": {"notes": ["The remaining notes are on the crystal's structure and ground state.", "Calculated moments can open a gap as narrow as this crystal's in one that is really a metal, as r²SCAN's do in TaSe₂, though a real gap may also be wider."]}, "run_times": {"this_property": ["Our DFT code, r²SCAN single point with density of states, 2 runs (38 atoms, 48 k-points, 336-point k-mesh for the density of states, spin-polarised): 4.5 to 7.2 min each on 16 vCPUs (AMD EPYC).", "Of these, the runs added for the analysis of the shells (methods run: r²SCAN) used 72 vCPU-minutes.", "Of these, the runs added for the analysis of the band edges (methods run: r²SCAN) used 1.9 vCPU-hours.", "A calculation may also rest on runs that weren't added for it."]}}